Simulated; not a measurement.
{"formula": "Sn2GeI6", "space_group": "P-31m", "property": "spin–orbit splittings at the band edges", "method": {"name": "r²SCAN with spin–orbit coupling", "program": "dft", "known_error": "In our tests on 11 semiconductors with no atom heavier than tellurium, r²SCAN's split-off energies were typically 5% under the measured ones (in Carrier and Wei, arXiv:cond-mat/0403409), while its gaps are usually too narrow, and its spin splittings have had only one test against measurement (Sakano et al., arXiv:1205.3005)."}, "notes": ["The bands, and so the gap, were made self-consistent with spin–orbit coupling, with no atom moved.", "The crystal has an inversion, which with time reversal keeps every level twofold, so no band's spins are split.", "The remaining notes are on the crystal's structure and ground state.", "The gap of a halide in r²SCAN+rVV10 is typically 25 to 35% too narrow, by our tests.", "With spin–orbit coupling a gap in r²SCAN+rVV10 is usually too narrow, so it needn't be nearer the real one than the gap without."], "caution": "Some of these results are doubtful; see the notes after them.", "values": {"r²SCAN_gap_without_the_coupling_eV": 2.04, "r²SCAN_gap_with_the_coupling_eV": 1.87, "valence_top_at": "A", "conduction_bottom_at": "A", "valence_spin_splitting_meV": 0, "valence_spin_splitting_coefficient_α_eV_Å": 0, "conduction_spin_splitting_meV": 0, "conduction_spin_splitting_coefficient_α_eV_Å": 0}, "structure": {"cell": {"a": 7.618, "c": 6.999}, "sites": [["Sn", "2c", "1/3", "2/3", 0], ["Ge", "1a", 0, 0, 0], ["I", "6k", 0.3176, 0, 0.2596]], "relaxed_in": "r²SCAN+rVV10", "starting_structure": "a calculated one from the Alexandria database"}, "ground_state": {"method": "r²SCAN+rVV10", "program": "dft", "energy_above_hull_meV_per_atom": 5, "magnetic_order": "none"}, "notes_on_the_results": {"notes": ["Without the coupling, the conduction edge at A has three levels within 598 meV. With it, the second pair of levels there lies 576 meV higher than the first, and the third 800 meV higher. The closest fit to one threefold level has a split-off energy of 403 meV. That doesn't count as a value, since levels so far apart may be unrelated, and fit by chance.", "Without the coupling, the valence edge isn't a threefold level that lies clear of the other bands, so it gets no split-off energy."]}, "run_times": {"this_property": ["r²SCAN single point, 2 runs (9 atoms): 8 s (36 k-points) and 18 s (150 k-points) on 4 vCPUs (Intel Xeon).", "r²SCAN single point with band energies, 2 runs (9 atoms, 36 k-points): 12 s (bands at 8 k-points) and 23 s (bands at 38 k-points) on 4 vCPUs (Intel Xeon).", "r²SCAN+SOC single point with band energies (9 atoms, 36 k-points, with a search for the band edges over many further k-points): 18 s on 16 vCPUs (Intel Xeon).", "Together these used 8.9 vCPU-minutes."]}}